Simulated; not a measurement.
{"formula": "MnTe2", "space_group": "Pnnm", "property": "orbital make-up of the electronic states", "method": {"name": "r²SCAN, with Löwdin's projections of the states", "program": "our DFT code", "known_error": "In our tests on 61 crystals, our DFT code and VASP agreed within 0.05 eV on a centre and 1 point on a share nine times in ten, but another choice of orbitals often changes a share by 10 to 60% of itself, and typically moves a centre by 0.1 eV, or by 0.3 for an early metal's d and 0.7 for a metal's p."}, "notes": ["Our DFT code projects the states on free atoms' orbitals, made orthogonal by Löwdin's method, and our own script averages over energy, so counts and shares are approximate.", "A shell's centre is the mean energy of the middle 80% of its filled states, over all its element's atoms, and its marks are the means around their 10% and 90% points. Its count includes its share of the bonds, so a formally empty shell has one too.", "Energies are from the Fermi level, and states are counted down to −12 eV, or −17 for Te 5s and Te 5p. A shell may have gaps between its marks, so its centre is a mean and needn't be a level. Weight in a distant band can pull a mark far out, and the centre too.", "Densities of states are of both spins, and are converged to about 5%, except beside narrow peaks and in dips. Those at the Fermi level are averaged over about 0.1 eV, so beside a steep edge they take in its tail.", "The rest of the states lies in shells that aren't named, such as most elements' outer s, or in no orbital, as between the atoms. Most metals' empty p shells aren't projected on, so their neighbours' counts and shares take in part of that weight.", "These states are calculated without spin–orbit coupling, which would split Te 5p.", "The remaining notes are on the crystal's structure and ground state.", "r²SCAN can give a metal moments that are too large, or that the real one lacks, and can choose the wrong order.", "r²SCAN's large moments on Mn made several metals' volumes over 5% too large in our tests."], "caution": "The crystal's structure or ground state is in some doubt; see the notes after the results.", "values": {"filled_shells": {"Mn 3d": {"electrons_per_atom": 5.4, "centre_eV": -3.75, "lower_mark_eV": -4.7, "upper_mark_eV": -1.9}, "Te 5s": {"electrons_per_atom": 1.9, "centre_eV": -11.88, "lower_mark_eV": -13.2, "upper_mark_eV": -8.9}, "Te 5p": {"electrons_per_atom": 4.5, "centre_eV": -3.5, "lower_mark_eV": -5.7, "upper_mark_eV": -1.3}}, "states_at_the_fermi_level_per_eV_per_atom": 0.15, "mean_states_per_eV_per_atom_in_ranges_from_the_fermi_level": {"−1.5 to 0 eV": 0.38, "−0.3 to 0 eV": 0.086, "0 to 0.3 eV": 0.43, "0 to 1.5 eV": 0.54}, "shares_at_the_fermi_level_percent": {"Te 5p": 62, "Mn 3d": 27, "Te 5s": 3, "the rest": 8}, "states_at_the_fermi_level_per_eV_per_atom_of_its_element": {"Mn 3d": 0.12, "Te 5s": 0.007, "Te 5p": 0.14}}, "structure": {"cell": {"a": 5.734, "b": 6.958, "c": 4.287}, "sites": [["Mn", "2a", 0, 0, 0], ["Te", "4g", 0.1937, 0.3785, 0]], "relaxed_in": "r²SCAN", "starting_structure": "a calculated one from the Materials Cloud three-dimensional crystals database, as copied in the data set Massive Atomic Diversity"}, "ground_state": {"method": "r²SCAN", "program": "our DFT code", "energy_above_hull_meV_per_atom": 26, "magnetic_order": "antiferromagnetic"}, "notes_on_the_results": {"notes": ["Within 1.5 eV of the Fermi level the density of states, per eV and atom and averaged over about 0.1 eV, is highest (0.89) at the upper end of that range. Within 1.5 eV of the Fermi level it is lowest (0.081) at −0.25 eV.", "The remaining notes are on the crystal's structure and ground state.", "The crystal lies 26 meV per atom above another structure of this formula, a measured one (COD 1011352) in space group Pa-3."]}, "run_times": {"this_property": ["Our DFT code, r²SCAN single point with density of states (6 atoms, 240 k-points, 1,800-point k-mesh for the density of states, spin-polarised): 33 s on 16 vCPUs (AMD EPYC)."]}}